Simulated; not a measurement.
{"formula": "V2FeNi", "space_group": "P4/mmm", "property": "electric field gradients and quadrupole couplings", "method": {"name": "r²SCAN", "program": "our DFT code", "known_error": "In our tests on 74 crystals, none a known magnet or with a U, 83 quadrupole couplings lay typically 10% from the measured ones, but small ones can be far off, and in four salts with nearly degenerate d orbitals Fe's Mössbauer splittings were mostly 1.6 to 3 times too large."}, "notes": ["The gradients are for atoms at rest. Vzz is the tensor's principal value of largest size. A coupling is the size of eQVzz/h, for the isotope's tabulated quadrupole moment Q (Stone, IAEA, INDC(NDS)-0833, 2021).", "The gradient at Ni is less sure than the known error says. In our repeats of gradients over 0.3 × 10²¹ V/m² that passed our other checks, our DFT code's and VASP's sizes differed by over a quarter at 17 of 48 sites of Ni and 12 of 44 of Ir, against 4% of all others.", "The gradients are those of the magnetic state, whose order, uneven filling of the orbitals or slight distortion can give a site a gradient or an asymmetry that the structure's symmetry forbids. Where it makes a site's atoms differ, the largest is given. An NQR line leaves out the hyperfine field of that order, which would split it.", "The remaining notes are on the crystal's structure and ground state.", "r²SCAN puts the magnetic metals Cr, Fe and Co too low in energy beside many of their compounds, so one that has been made can seem unstable, most of all where that element is among its competing phases.", "r²SCAN can give a metal moments that are too large, or that the real one lacks, and can choose the wrong order."], "caution": "Some of these results are doubtful; see the notes after them.", "structure": {"cell": {"a": 4.065, "c": 3.017}, "sites": [["V", "2e", 0, 0.5, 0.5], ["Fe", "1a", 0, 0, 0], ["Ni", "1c", 0.5, 0.5, 0]], "relaxed_in": "r²SCAN", "starting_structure": "a calculated one from the Alexandria database"}, "values": {"sites": {"V": {"Vzz_1e21_V_per_m2": -0.53, "asymmetry": 0.57, "Vzz_axis": "at right angles to c", "isotope": "51V", "quadrupole_coupling_size_MHz": 0.672, "highest_NQR_line_MHz": 0.139}, "Fe": {"Vzz_1e21_V_per_m2": -0.89, "asymmetry": 0.0}, "Ni": {"Vzz_1e21_V_per_m2": -0.51, "asymmetry": 0.0, "isotope": "61Ni", "quadrupole_coupling_size_MHz": 2.0, "highest_NQR_line_MHz": 1.0}}}, "ground_state": {"method": "r²SCAN", "program": "our DFT code", "energy_above_hull_meV_per_atom": 119, "magnetic_order": "ferrimagnetic"}, "notes_on_the_results": {"notes": ["By Löwdin's projections, V's d orbitals hold 3.95 electrons, and dxy + dx²−y² − (dxz + dyz)/2 − dz² is −0.02, with z along the axis of Vzz. These counts move charge from anions to cations, so they compare only between sites with like neighbours, and to about 0.03 electron. A positive imbalance makes Vzz more positive, but uneven p orbitals, which aren't counted, often outweigh it.", "At Fe and Ni, a coarser mesh of k-points may change the gradient by up to a quarter, or by 0.04 × 10²¹ V/m² where it is small.", "The remaining notes are on the crystal's structure and ground state.", "The crystal's relaxation moved far from the starting structure."]}, "run_times": {"this_property": ["Our DFT code, r²SCAN single point with electric field gradients, 2 runs (4 atoms, spin-polarised): 32 s (7,448 k-points) and 58 s (19,600 k-points) on 16 vCPUs (Intel Xeon).", "Our DFT code, r²SCAN single point (4 atoms, 4,312 k-points, spin-polarised): 2.0 min on 4 vCPUs (Intel Xeon).", "Together these used 32 vCPU-minutes."]}}